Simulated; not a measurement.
{"formula": "Cu2CoGeS4", "space_group": "I-42m", "property": "Bader charges", "method": {"name": "r²SCAN, with Bader's analysis of the density", "program": "our DFT code", "known_error": "In our tests on over 100 crystals, our DFT code's and VASP's mean charges of an element differed by 0.01 e in the median, and by about 0.3 e at most, in perchlorates, where our DFT code's match a calculation with all the electrons."}, "notes": ["A Bader charge is not an oxidation state: in a salt it's usually smaller, and in an alloy it also counts how the atoms share the space.", "Our own script averages the atoms' charges, and gives any maximum of the density on a bond between two like atoms of a non-metal or metalloid to those atoms.", "The remaining notes are on the crystal's structure and ground state.", "r²SCAN can choose the wrong magnetic order, or give one to a crystal that really has none."], "caution": "The crystal's structure or ground state is in some doubt; see the notes after the results.", "structure": {"cell": {"a": 5.249, "c": 10.532}, "sites": [["Cu", "4d", 0, 0.5, 0.25], ["Co", "2a", 0, 0, 0], ["Ge", "2b", 0, 0, 0.5], ["S", "8i", 0.2475, 0.2475, 0.3745]], "relaxed_in": "r²SCAN", "starting_structure": "a measured one from the Crystallography Open Database"}, "values": {"mean_charges_e": {"Cu": 0.55, "Co": 0.9, "Ge": 1.33, "S": -0.83}, "mean_basin_volumes_Å3": {"Cu": 13.3, "Co": 12.9, "Ge": 13.5, "S": 23.0}}, "ground_state": {"method": "r²SCAN", "program": "our DFT code", "energy_above_hull_meV_per_atom": 0, "magnetic_order": "antiferromagnetic"}, "notes_on_the_results": {"notes": ["The remaining notes are on the crystal's structure and ground state.", "Without a U, the gap in r²SCAN of a compound with moments on an open d shell can be several times too narrow."]}, "run_times": {"this_property": ["Our DFT code, r²SCAN single point with Bader charges (16 atoms, 144 k-points, spin-polarised): 44 s on 16 vCPUs (AMD EPYC)."]}}